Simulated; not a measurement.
{"series": "recombinative desorption, as the site changes (reaction: Cl* + H* → HCl(g); crystal: Ge; face: (001)-2×1; cover of the other sites: none; site's atoms: Ge and Sn)", "what_changes": "the site", "about": "These values are gathered from the members' own records, and the series may have further members that aren't given here. A pair of members is compared in the methods that have both. The methods disagree on it if two put it in opposite orders, each by more than any stated margin, and it's otherwise too close to tell if one is within that margin. Signs are counted likewise. A percentage is null where the mean size is within the margin. Agreement between methods doesn't show that they're right.", "quantities": [{"quantity": "the barrier from the lowest earlier minimum on the surface to the saddle, in eV", "methods_and_checks": ["Plane-wave PAW DFT on slabs in the DFT code, with no zero-point terms. A learned potential proposed the structures, r²SCAN+rVV10 converged them, and any other method is a single point on those. This sort of step missed our check against measurements. Against 6 measured barriers to the desorption of H₂ from Si, Ge and diamond, and of HCl and HBr from Ge, with zero-point terms added and the lowest of our mechanisms for each, r²SCAN+rVV10 was off by 0.33 eV on average (15% of their mean size), and too high in 4. On the same structures the error was 0.34 eV (15%) in HSE06-D3(BJ), 0.43 eV (19%) in rev-vdW-DF2, 0.49 eV (21%) in RPBE. Of 8 differences over 0.3 eV between those cases, r²SCAN+rVV10 had the right sign in 8, and was off by 0.63 eV (39%) on average. Most of the references rest on desorption peaks with an assumed prefactor, and are uncertain by about 15%. The largest misses, on diamond, are each for one mechanism. RPBE has no dispersion term, so can put a state that dispersion binds, as it does a large adsorbed molecule, far too high. The methods' agreement is therefore also counted without it."], "members": [{"member": "at facing atoms of two dimer rows (Ge–Cl and Sn–H)", "r²SCAN+rVV10": 1.08, "HSE06-D3(BJ)": 1.12, "rev-vdW-DF2": 0.85, "RPBE": 0.91}, {"member": "at neighbouring atoms of two dimers in one row (Ge–Cl and Sn–H)", "r²SCAN+rVV10": 1.11, "HSE06-D3(BJ)": 1.17, "rev-vdW-DF2": 0.91, "RPBE": 0.96}, {"member": "at the two atoms of one dimer (Ge–Cl and Sn–H)", "r²SCAN+rVV10": 1.44, "HSE06-D3(BJ)": 1.53, "rev-vdW-DF2": 1.23, "RPBE": 1.28}], "agreement": {"margin": 0.03, "all methods but RPBE": {"on_each_member's_sign": {"agree": 3, "disagree": 0}, "on_each_pair's_order": {"agree": 2, "disagree": 0, "too_close_to_tell": 1}}, "all methods": {"on_each_member's_sign": {"agree": 3, "disagree": 0}, "on_each_pair's_order": {"agree": 2, "disagree": 0, "too_close_to_tell": 1}}, "HSE06-D3(BJ) against r²SCAN+rVV10": {"on_each_member's_sign": {"agree": 3, "disagree": 0}, "on_each_pair's_order": {"agree": 2, "disagree": 0, "too_close_to_tell": 1}, "mean_difference": 0.0633, "mean_absolute_difference_as_percent_of_the_mean_size": 5.2, "mean_absolute_difference_in_changes_between_members_as_percent_of_their_mean_size": 13.9}, "rev-vdW-DF2 against r²SCAN+rVV10": {"on_each_member's_sign": {"agree": 3, "disagree": 0}, "on_each_pair's_order": {"agree": 2, "disagree": 0, "too_close_to_tell": 1}, "mean_difference": -0.213, "mean_absolute_difference_as_percent_of_the_mean_size": 17.6, "mean_absolute_difference_in_changes_between_members_as_percent_of_their_mean_size": 8.3}, "RPBE against r²SCAN+rVV10": {"on_each_member's_sign": {"agree": 3, "disagree": 0}, "on_each_pair's_order": {"agree": 2, "disagree": 0, "too_close_to_tell": 1}, "mean_difference": -0.16, "mean_absolute_difference_as_percent_of_the_mean_size": 13.2, "mean_absolute_difference_in_changes_between_members_as_percent_of_their_mean_size": 5.6}}}, {"quantity": "the largest rise on the whole way from the reactants to the products, any desorption included, in eV", "methods_and_checks": ["Plane-wave PAW DFT on slabs in the DFT code, with no zero-point terms. A learned potential proposed the structures, r²SCAN+rVV10 converged them, and any other method is a single point on those. This sort of step missed our check against measurements. Against 6 measured barriers to the desorption of H₂ from Si, Ge and diamond, and of HCl and HBr from Ge, with zero-point terms added and the lowest of our mechanisms for each, r²SCAN+rVV10 was off by 0.33 eV on average (15% of their mean size), and too high in 4. On the same structures the error was 0.34 eV (15%) in HSE06-D3(BJ), 0.43 eV (19%) in rev-vdW-DF2, 0.49 eV (21%) in RPBE. Of 8 differences over 0.3 eV between those cases, r²SCAN+rVV10 had the right sign in 8, and was off by 0.63 eV (39%) on average. Most of the references rest on desorption peaks with an assumed prefactor, and are uncertain by about 15%. The largest misses, on diamond, are each for one mechanism. RPBE has no dispersion term, so can put a state that dispersion binds, as it does a large adsorbed molecule, far too high. The methods' agreement is therefore also counted without it."], "members": [{"member": "at facing atoms of two dimer rows (Ge–Cl and Sn–H)", "r²SCAN+rVV10": 1.25, "HSE06-D3(BJ)": 1.18, "rev-vdW-DF2": 0.97, "RPBE": 0.91}, {"member": "at neighbouring atoms of two dimers in one row (Ge–Cl and Sn–H)", "r²SCAN+rVV10": 1.37, "HSE06-D3(BJ)": 1.32, "rev-vdW-DF2": 1.06, "RPBE": 0.96}, {"member": "at the two atoms of one dimer (Ge–Cl and Sn–H)", "r²SCAN+rVV10": 1.56, "HSE06-D3(BJ)": 1.53, "rev-vdW-DF2": 1.23, "RPBE": 1.28}], "agreement": {"margin": 0.03, "all methods but RPBE": {"on_each_member's_sign": {"agree": 3, "disagree": 0}, "on_each_pair's_order": {"agree": 3, "disagree": 0}}, "all methods": {"on_each_member's_sign": {"agree": 3, "disagree": 0}, "on_each_pair's_order": {"agree": 3, "disagree": 0}}, "HSE06-D3(BJ) against r²SCAN+rVV10": {"on_each_member's_sign": {"agree": 3, "disagree": 0}, "on_each_pair's_order": {"agree": 3, "disagree": 0}, "mean_difference": -0.05, "mean_absolute_difference_as_percent_of_the_mean_size": 3.6, "mean_absolute_difference_in_changes_between_members_as_percent_of_their_mean_size": 12.9}, "rev-vdW-DF2 against r²SCAN+rVV10": {"on_each_member's_sign": {"agree": 3, "disagree": 0}, "on_each_pair's_order": {"agree": 3, "disagree": 0}, "mean_difference": -0.307, "mean_absolute_difference_as_percent_of_the_mean_size": 22.0, "mean_absolute_difference_in_changes_between_members_as_percent_of_their_mean_size": 16.1}, "RPBE against r²SCAN+rVV10": {"on_each_member's_sign": {"agree": 3, "disagree": 0}, "on_each_pair's_order": {"agree": 3, "disagree": 0}, "mean_difference": -0.343, "mean_absolute_difference_as_percent_of_the_mean_size": 24.6, "mean_absolute_difference_in_changes_between_members_as_percent_of_their_mean_size": 41.9}}}, {"quantity": "the reaction energy, in eV", "methods_and_checks": ["Plane-wave PAW DFT on slabs in the DFT code, with no zero-point terms. A learned potential proposed the structures, r²SCAN+rVV10 converged them, and any other method is a single point on those. This sort of step missed our check against measurements. Against 6 measured barriers to the desorption of H₂ from Si, Ge and diamond, and of HCl and HBr from Ge, with zero-point terms added and the lowest of our mechanisms for each, r²SCAN+rVV10 was off by 0.33 eV on average (15% of their mean size), and too high in 4. On the same structures the error was 0.34 eV (15%) in HSE06-D3(BJ), 0.43 eV (19%) in rev-vdW-DF2, 0.49 eV (21%) in RPBE. Of 8 differences over 0.3 eV between those cases, r²SCAN+rVV10 had the right sign in 8, and was off by 0.63 eV (39%) on average. Most of the references rest on desorption peaks with an assumed prefactor, and are uncertain by about 15%. The largest misses, on diamond, are each for one mechanism. RPBE has no dispersion term, so can put a state that dispersion binds, as it does a large adsorbed molecule, far too high. The methods' agreement is therefore also counted without it."], "members": [{"member": "at facing atoms of two dimer rows (Ge–Cl and Sn–H)", "r²SCAN+rVV10": 1.25, "HSE06-D3(BJ)": 1.18, "rev-vdW-DF2": 0.97, "RPBE": 0.63}, {"member": "at neighbouring atoms of two dimers in one row (Ge–Cl and Sn–H)", "r²SCAN+rVV10": 1.37, "HSE06-D3(BJ)": 1.32, "rev-vdW-DF2": 1.06, "RPBE": 0.72}, {"member": "at the two atoms of one dimer (Ge–Cl and Sn–H)", "r²SCAN+rVV10": 1.56, "HSE06-D3(BJ)": 1.53, "rev-vdW-DF2": 1.22, "RPBE": 0.91}], "agreement": {"margin": 0.03, "all methods but RPBE": {"on_each_member's_sign": {"agree": 3, "disagree": 0}, "on_each_pair's_order": {"agree": 3, "disagree": 0}}, "all methods": {"on_each_member's_sign": {"agree": 3, "disagree": 0}, "on_each_pair's_order": {"agree": 3, "disagree": 0}}, "HSE06-D3(BJ) against r²SCAN+rVV10": {"on_each_member's_sign": {"agree": 3, "disagree": 0}, "on_each_pair's_order": {"agree": 3, "disagree": 0}, "mean_difference": -0.05, "mean_absolute_difference_as_percent_of_the_mean_size": 3.6, "mean_absolute_difference_in_changes_between_members_as_percent_of_their_mean_size": 12.9}, "rev-vdW-DF2 against r²SCAN+rVV10": {"on_each_member's_sign": {"agree": 3, "disagree": 0}, "on_each_pair's_order": {"agree": 3, "disagree": 0}, "mean_difference": -0.31, "mean_absolute_difference_as_percent_of_the_mean_size": 22.2, "mean_absolute_difference_in_changes_between_members_as_percent_of_their_mean_size": 19.4}, "RPBE against r²SCAN+rVV10": {"on_each_member's_sign": {"agree": 3, "disagree": 0}, "on_each_pair's_order": {"agree": 3, "disagree": 0}, "mean_difference": -0.64, "mean_absolute_difference_as_percent_of_the_mean_size": 45.9, "mean_absolute_difference_in_changes_between_members_as_percent_of_their_mean_size": 9.7}}}]}